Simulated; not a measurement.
{"formula": "Er5O4(SeO3)2Cl3", "space_group": "C2/m", "property": "relaxed structure and formation energy", "method": {"name": "r²SCAN", "program": "our DFT code", "known_error": "On compounds of trivalent lanthanides with 4f in the core in our tests, it missed measured volumes by 1.5% and five formation enthalpies by 0.1 eV per atom on average. Its competing phases and elements may have used any of our builds. Put on one zero, their energies agreed within 0.13 meV per atom in nine of ten, but about one magnetic run in fifty ended in another state."}, "notes": ["A learned potential took the relaxation's first steps, and DFT finished it. No distortion of lower symmetry was looked for, except any that an order of spins or orbitals brings, so the crystal may be unstable against one.", "The hull is built from a list of measured and predicted phases of these elements, in the same method. Most of those were relaxed by a learned potential and then loosely by DFT, which in a few left the potential's cell as it was.", "A label such as Er1 counts that element's sites, in the structure's order.", "Our list of phases has no other structure of this formula, so none was compared.", "Er is calculated as trivalent, with its 4f electrons held in the core, so their moment and levels are left out. Its PAW file is pslibrary's, regenerated with an added f projector that was set by agreement with VASP.", "Holding 4f in the core leaves false steps in formation energy from one lanthanide to the next. In our tests against measurement, and relative to La₂O₃, the sesquioxides in plain r²SCAN are bound too weakly by 0.4 eV for each Pr, 0.25 for Nd and 0.1 for Sm, and too strongly by up to 0.1 for Tb to Er and 0.2 for Tm. Gd's and Lu's, with 4f in the valence, are 0.15 and 0.2 too weak on that scale. The steps are smaller in alloys. The energy above the hull mostly cancels these steps. A frozen 4f shell overstates the lanthanides' contraction. In our r²SCAN tests against measured cells, insulators' volumes were typically 2% too large with Pr or Nd and 1 to 2% too small with Dy to Tm, against 0.5% too large with Y, La or Lu.", "The gap in r²SCAN is usually too narrow, but the 4f levels that are left out, above all Pr's and Tb's, can really lie inside a wide gap, and make the real one narrower still."], "values": {"formation_energy_eV_per_atom": -2.88, "energy_above_hull_meV_per_atom": 9, "band_gap_eV": 4.35, "gap_is_direct": false, "least_direct_gap_eV": 4.64, "density_g_per_cm3": 6.7, "volume_Å3_per_atom": 15.62, "magnetic_order_without_4f_moments": "none", "dimensions_of_bonding": 3, "is_polar": false, "nearest_neighbours_Å": {"Se–O": 1.65, "Er–O": 2.15, "Er–Cl": 2.78}, "neighbours": {"Er1": "8 O (4 at 2.28 and 4 at 2.45 Å) [ErO₈ cube]", "Er2": "6 O (2 at 2.20, 2 at 2.24 and 2 at 2.52 Å) and 1 Cl at 2.78 Å [2 more O at 3.28 Å]", "Er3": "5 O (1 at 2.15, 2 at 2.21 and 2 at 2.35 Å) and 3 Cl (1 at 2.82 and 2 at 3.04 Å)", "Se": "3 O (1 at 1.65 and 2 at 1.75 Å) [SeO₃ trigonal pyramid]", "Cl1": "2 Er at 2.82 Å (180° apart)", "Cl2": "3 Er (1 at 2.78 and 2 at 3.04 Å)", "O1": "1 Se at 1.65 Å and 1 Er at 2.15 Å", "O2": "1 Se at 1.75 Å and 3 Er (1 at 2.35, 1 at 2.45 and 1 at 2.52 Å)", "O3": "4 Er at 2.20 to 2.28 Å"}, "shortest_distances_of_other_pairs_Å": {"Er–Er": 3.47}, "lowest_mixture_of_other_formulas": [{"formula": "Er3O2(SeO3)2Cl", "space_group": "C2/c", "share_of_atoms": 0.7, "formation_energy_eV_per_atom": -2.627, "structure_is_from": "OQMD"}, {"formula": "ErOCl", "space_group": "R-3m", "share_of_atoms": 0.3, "formation_energy_eV_per_atom": -3.501, "structure_is_by_analogy": true}], "energy_above_that_mixture_meV_per_atom": 9}, "structure": {"cell": {"a": 11.905, "b": 5.402, "c": 9.716, "beta": 90.96}, "sites": [["Er", "2a", 0, 0, 0], ["Er", "4i", 0.2869, 0, 0.8981], ["Er", "4i", 0.404, 0, 0.2322], ["Se", "4i", 0.0944, 0, 0.3181], ["Cl", "2d", 0, 0.5, 0.5], ["Cl", "4i", 0.1635, 0, 0.6523], ["O", "4i", 0.2312, 0, 0.2926], ["O", "8j", 0.0595, 0.2389, 0.2032], ["O", "8j", 0.1435, 0.2546, 0.9406]], "relaxed_in": "r²SCAN", "before_relaxation": {"source": "a guess, made by putting other elements into another crystal's structure, and relaxing or resizing it with learned potentials", "space_group": "C2/m", "cell": {"a": 12.061, "b": 5.394, "c": 9.725, "beta": 90.96}, "sites": [["Er", "2a", 0, 0, 0], ["Er", "4i", 0.2859, 0, 0.8981], ["Er", "4i", 0.4019, 0, 0.2302], ["Se", "4i", 0.0928, 0, 0.3161], ["Cl", "2d", 0, 0.5, 0.5], ["Cl", "4i", 0.1616, 0, 0.6527], ["O", "4i", 0.2289, 0, 0.2844], ["O", "8j", 0.0564, 0.2408, 0.2014], ["O", "8j", 0.1442, 0.254, 0.9421]]}}, "notes_on_the_results": {"notes": ["Through its 8 O, Er1 shares edges with 10 Er and 2 Se. Through its 1 Cl and 6 O, Er2 shares edges with 9 Er, and corners with 2 Se. Through its 3 Cl and 5 O, Er3 shares edges with 6 Er, and corners with 3 Er and 3 Se. Through its 3 O, Se shares an edge with 1 Er, and corners with 5 Er.", "The formation energy is relative to hcp Er (taken without spin, though weak 5d moments would lower that metal by about 20 meV per atom in r²SCAN with 4f frozen), trigonal Se, Cl₂ molecules and O₂ molecules.", "The relaxed crystal is itself among the listed phases, one built by analogy with a form of Tb₅Se₂Cl₃O₁₀.", "No moments survive from a start with parallel spins.", "The band gap is indirect, from Γ to a point near k = (0.02, 0.53, −0.5). The least direct gap lies at Γ. Here k is in the reciprocal axes of the conventional cell."]}, "run_times": {"relaxation_and_ground_state": ["The learned potential PET-OMat, first guess at the structure, which DFT may not use (20 atoms): 11 s on 4 vCPUs (AMD EPYC).", "Our DFT code, r²SCAN single point (20 atoms, 30 k-points, spin-polarised): 13 s on 4 vCPUs (AMD EPYC).", "Our DFT code, r²SCAN single point (20 atoms, 120 k-points): 13 s on 16 vCPUs (Intel Xeon).", "Our DFT code, r²SCAN relaxation (20 atoms, 30 k-points, 8 steps): 15 s on 16 vCPUs (Intel Xeon).", "Our DFT code, r²SCAN single point with band energies, 3 runs (20 atoms, 30 k-points): from 8 s (bands at 30 k-points) to 30 s (bands at 87 k-points) on 16 vCPUs (Intel Xeon), summing to 47 s.", "Together these used 22 vCPU-minutes."]}}